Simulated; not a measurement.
{"formula": "SrMg5Ag2", "space_group": "Immm", "property": "optical response and colour of a metal", "method": {"name": "r²SCAN", "program": "dft", "known_error": "In our tests on 21 metals, its reflectance near 633 nm missed the measured one by 4 percentage points in the median, but by 19 to 28 in copper, TiN and AuAl₂, and in an earlier test by 38 in VN."}, "notes": ["The spectrum is that of independent particles, without local fields or spin–orbit coupling. The free electrons' damping isn't calculated, but taken as 0.1 eV. The transitions between bands are smeared by 0.1 eV, and their lifetimes, which would smooth peaks and dips, are left out.", "A reflectance is a flat surface's at normal incidence, and the colour is that of its mirror reflection in daylight. They and ε are means over polarisations. The film is free-standing and has that mean ε, and the sunlight is AM1.5G. The sphere is far smaller than the wavelength, and a value for a range is a mean over photon energy.", "r²SCAN puts the filled d bands of Ag too high, so any transitions from them begin too low, in a true metal by some tenths of an eV.", "The lowest plasmon is taken as the first energy at which ε₁ rises through zero with an ε₂ under 2, or under 5 if that zero is sharp. The strongest peak of energy loss can lie far higher. Over 8 eV ε₁ often grazes zero, so the plasmon can be many eV wide, and another zero could have counted. Its energy hasn't been tested against measurement."], "structure": {"cell": {"a": 4.381, "b": 8.423, "c": 10.61}, "sites": [["Sr", "2a", 0, 0, 0], ["Mg", "2d", 0.5, 0, 0.5], ["Mg", "8l", 0, 0.1854, 0.3426], ["Ag", "4j", 0.5, 0, 0.2437]], "relaxed_in": "r²SCAN", "starting_structure": "a calculated one from the Alexandria database"}, "values": {"unscreened_plasma_energy_of_free_electrons_eV": 5.88, "least_unscreened_plasma_energy_over_polarisations_eV": 5.63, "polarisation_of_plasmon_and_onset": "along a", "lowest_plasmon_eV": 9.44, "interband_onset_eV": null, "reflectance_percent": {"450 nm": 74, "550 nm": 76, "633 nm": 78, "650 nm": 78}, "permittivity_at_633_nm": {"ε1": -16, "ε2": 11}, "interband_ε2": {"0.5 eV": 106, "0.75 eV": 55, "1 eV": 25, "1.25 eV": 16, "1.5 eV": 14, "2 eV": 9.6, "3 eV": 4.4, "5 eV": 1.4}, "plasmonic_quality_−ε1/ε2_at_633_nm": 1.5, "colour_CIELAB": {"L*": 90, "a*": 0, "b*": 2, "C*": 2}, "sunlight_absorbed_by_an_opaque_piece_percent": 19, "daylight_through_a_10_nm_film_percent": 35, "width_of_hyperbolic_range_eV": 0.0, "absorption_of_a_small_sphere_in_water_um2_per_um3": {"400 to 700 nm": 19, "700 to 1350 nm": 2.9}, "mean_interband_ε2_from_800_to_2500_nm": 37}, "ground_state": {"method": "r²SCAN", "program": "dft", "energy_above_hull_meV_per_atom": 26, "magnetic_order": "none"}, "notes_on_the_results": {"notes": ["The free electrons' plasma energy is 5.88 eV (6.3 along a, 5.6 along b and 5.6 along c). The plasmon is given for light polarised along a, where the crystal conducts best. With the transitions between bands, the lowest plasmon lies at 9.44 eV, where that polarisation's ε₁ rises through zero and ε₂, with the free electrons' part, is 0.58.", "Up to 8 eV, the mean ε₂ of the transitions between bands has a local peak of 1.8 at 5.6 eV. For light polarised along a, the ε₂ of the transitions between bands is already over 1 at 0.3 eV, the lowest energy that is looked at, so no onset is given. A clear window, in which it stays under 1 just above the plasmon, is looked for only where the plasmon lies under 5 eV.", "At 633 nm, depending on the polarisation, it reflects 81% along a, 71% along b and 81% along c, a contrast of 10 points.", "Between 0.5 and 5 eV, a small sphere of it in water absorbs with its most prominent peak at 4.38 eV, where its cross-section for each volume is 273 μm² per μm³ and ε is −3.5 + 1.5i for the polarisation that absorbs most. The sphere's plasmon needs ε₁ near −3.5 and a small ε₂."]}, "run_times": {"this_property": ["r²SCAN single point with independent-particle optics (8 atoms, 288 k-points, 72-point k-mesh for the optics, 112 bands, k·p interpolation between the k-points): 71 s on 4 vCPUs (AMD EPYC)."]}}